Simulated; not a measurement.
{"formula": "HfTiO4", "space_group": "P2/c", "property": "point defect", "of": {"defect": "Al on Ti's site"}, "method": {"name": "r²SCAN supercell at one k-point, searched from several starting structures in PBEsol, relaxed in VASP, given its energies by single points in our DFT code, corrected for its size, and set against HSE06's band edges", "program": "VASP 6.6.1 for the supercells' structures, with our DFT code for their energies, our DFT code for the band edges and the permittivity, and pydefect 0.10.1 for the correction", "known_error": "Twenty-four acceptors' levels were 0.26 eV from measured ones on average, and mostly too deep; formation energies were 0.5 eV off for Schottky and Frenkel pairs, nearly all in halides, and a like calculation of neutral oxygen vacancies was 0.8 eV off. All those tests but the oxygen vacancies' had VASP's energies for the supercells, and not our DFT code's. The cells weren't relaxed again in our DFT code, which would usually change the energies only slightly. A capture's relaxation and emission peak are more sensitive to that."}, "notes": ["Charges from +1 to −1 were calculated, in a supercell of 96 atoms whose images lie 10.3 Å apart. There, at one mean-value k-point, away from Γ, VASP relaxed eleven defect structures with PBEsol, and then, with r²SCAN, the best at each charge that the defect held. A relaxation stops, often at its first step in the second functional, once it is predicted to gain under 4 meV more in the first or 8 meV in the second, and that gain is counted. One that runs out of steps may have up to 50 meV left. The size correction (after Kumagai and Oba) uses a static permittivity of 19 to 44 by axis.", "The remaining notes are on the crystal's structure and ground state.", "In a wide-gap oxide of Ti, V, Nb, Ta, Mo or W, the gap in r²SCAN is typically 0 to 15% below the measured edge of absorption, by our tests."], "caution": "Some of these results are doubtful; see the notes after them.", "values": {"host_band_gap_eV": 4.83, "stable_charges": [1, 0, -1], "transition_levels": [{"charges": "+1/0", "above_valence_band_eV": null, "below_conduction_band_eV": null}, {"charges": "0/-1", "above_valence_band_eV": 0.95, "below_conduction_band_eV": 3.87}], "formation_energy_with_fermi_level_at_valence_band_top_eV": {"+1": null, "0": 1.96, "-1": 2.91}, "formation_energy_with_fermi_level_in_mid_gap_eV": 0.5, "growth_for_these_energies": {"favours_the_defect": "most", "chemical_potentials_from_elements_at_0_K_eV": {"Al": -6.62, "Ti": -7.78}, "in_equilibrium_with": ["the phases into which the crystal would decompose, in its place", "O₂ gas at 1000 K and 1 bar", "solid TiO₂ from the Materials Project", "solid Al₂O₃ from the Materials Project"]}, "unpaired_electrons": {"+1": null, "0": 1, "-1": 0}, "capture_of_a_carrier": {"charge_before": 0, "captures": "electron", "zero_phonon_line_eV": 3.87, "relaxation_energy_eV": null, "mean_phonon_energy_meV": null, "huang_rhys_factor": null, "classical_barrier_to_nonradiative_capture_eV": null, "emission_peak_if_radiative_eV": null, "emission_width_at_300_K_eV": null}}, "structure": {"cell": {"a": 4.884, "b": 5.163, "c": 5.021, "beta": 97}, "sites": [["Hf", "2e", 0, 0.2369, 0.25], ["Ti", "2f", 0.5, 0.6971, 0.25], ["O", "4g", 0.2377, 0.0764, 0.5902], ["O", "4g", 0.2544, 0.4355, 0.9944]], "relaxed_in": "r²SCAN", "starting_structure": "a calculated one from the Alexandria database"}, "ground_state": {"method": "r²SCAN", "program": "our DFT code", "energy_above_hull_meV_per_atom": 17, "magnetic_order": "none"}, "notes_on_the_results": {"notes": ["Aligned by the mean electrostatic potential, HSE06's valence-band top lies 0.69 eV below r²SCAN's, and its conduction-band bottom 0.63 eV above r²SCAN's, whose gap is 3.51 eV with the supercell's settings. These values leave out spin–orbit coupling, which hardly changes the ground state's gap. Unless it is said below, a deep level stays put while those edges move, so its depth changes by that edge's shift.", "The formation energies and levels are from single points in our DFT code with r²SCAN, at the same k-point, on the structures that VASP relaxed: the perfect cell's and the defect's at charges of +1, 0 and −1. The elements' energies are our DFT code's too, as the chemical potentials are. The structures, the spins, the orbitals that decide which states count and the relaxation that follows a capture are VASP's. So are r²SCAN's own gap and band edges above, and the energy by which the perfect crystal traps a carrier, which therefore compares only roughly with the energies here.", "At a charge of −1, it has 6 O at 1.84 to 2.08 Å, where Ti had 6 O at 1.84 to 2.13 Å. At a charge of 0, with one unpaired electron and 61% of the atoms' spin on one O, it has 6 O at 1.83 to 2.07 Å, where Ti had 6 O at 1.84 to 2.13 Å. At a charge of +1, it has 6 O at 1.78 to 2.19 Å, where Ti had 6 O at 1.84 to 2.13 Å, and lies 0.3 Å off the site, and one O atom has moved 0.7 Å off its site, and two O have formed a bond of 1.54 Å.", "These energies put the crystal 17 meV per atom above its competing phases of other formulas, which is within the functional's error, so it is taken as level with them, which narrows the chemical potentials' range or fixes them.", "At a charge of 0 the defect can capture an electron from the conduction-band bottom, which frees 3.87 eV. The energy that the atoms then give to phonons is too sensitive to the small forces that were left on the initial structure, so it isn't given, and nor is what follows from it. Any error in HSE06's gap passes into these energies. The electron is taken from its band's edge, though by this method it first traps itself in this crystal, by 0.55 eV, which would lower the zero-phonon line by as much.", "O₂ is taken as no richer than at 1000 K and 1 bar, and all else is at 0 K. With the Fermi level less than 1.92 eV below the conduction-band bottom its energy is below zero, so it would form until it had pushed the Fermi level back.", "The charge 0 is stable by only 0.06 eV, which is within this method's error, so it may not be stable at all. This Al has no valence electron left to give once the defect's charge is −1, so at +1 the further holes are on the host's atoms. Only the nearest neighbours are listed, so longer bonds may be left out. In such a compound of Ti, HSE06's gap may be too wide as well as too narrow, and the levels' depths err with it. The edges' error also passes into the formation energies of charged states, and of those with a shallow or localised carrier.", "With two or more holes, this defect may have a lower structure than the search found, since two O atoms can then bond, and not every pair was tried. So the values that this is likeliest to change aren't given, and the others are for the structures that were found."]}, "run_times": {"this_property": ["Our DFT code, r²SCAN single point, 5 runs: from 10 s (12 atoms, 90 k-points) to 73 s (96 atoms, 1 k-point, spin-polarised) on 4 vCPUs, summing to 3.2 min.", "Our DFT code, HSE06 single point with band energies (12 atoms, 40 k-points, bands at 5 k-points): 46 s on 16 vCPUs (AMD EPYC).", "Our DFT code, r²SCAN single point with band energies (12 atoms, 160 k-points, bands at 4 k-points): 12 s on 4 vCPUs (AMD EPYC).", "Our DFT code, r²SCAN DFPT Γ-point phonons, permittivity and Born charges with their ground state (12 atoms, 90 k-points, further k-points of its own for the field's response): 23 s on 16 vCPUs (AMD EPYC).", "pydefect, finite-size charge corrections, 12 runs: 2 to 3 s each on 4 vCPUs, summing to 29 s.", "Its runs, timed or not, include those on the perfect crystal, and any on an element, but not those behind its hull of competing phases."]}}